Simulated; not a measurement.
{"formula": "Sr2MnTaO6", "space_group": "C2/m", "property": "lattice thermal conductivity", "of": {"temperature_K": 300}, "method": {"name": "harmonic phonons by finite displacements in r²SCAN+U", "program": "Our DFT code for the forces and phonopy 4.13 for the interpolation, with our own scripts for the force constants and sums", "known_error": "In our tests of r²SCAN, 11 of 136 crystals with a measured structure had an imaginary mode, and in 7 crystals whose lowest mode was at 20i to 73i cm⁻¹, VASP's lay within 9 cm⁻¹ of it."}, "notes": ["Its magnetic state has less symmetry than its space group, as has any distortion that comes with it, which can split modes, and where it makes two kinds of one named point, the softer is listed.", "The values leave out spin–orbit coupling.", "The remaining notes are on the crystal's structure and ground state.", "In our tests on oxides, the gap in r²SCAN with a U missed measured ones by 0.5 eV on average, and was about as often too wide as too narrow.", "r²SCAN+U can choose the wrong magnetic order, or give one to a crystal that really has none."], "caution": "Some of these results are doubtful; see the notes after them.", "values": {"conductivity_W_per_m_K": null}, "structure": {"cell": {"a": 9.771, "b": 5.587, "c": 9.737, "beta": 109.57}, "sites": [["Sr", "4i", 0.1171, 0, 0.3703], ["Sr", "4i", 0.3656, 0, 0.1171], ["Mn", "2a", 0, 0, 0], ["Mn", "2d", 0, 0.5, 0.5], ["Ta", "4i", 0.2579, 0, 0.7452], ["O", "4i", 0.124, 0, 0.8518], ["O", "4i", 0.4175, 0, 0.6521], ["O", "8j", 0.1255, 0.2456, 0.1173], ["O", "8j", 0.1509, 0.2442, 0.6101]], "relaxed_in": "r²SCAN+U (U = 1.7 eV on Mn)", "starting_structure": "a calculated one from the Materials Project"}, "ground_state": {"method": "r²SCAN+U", "program": "our DFT code", "energy_above_hull_meV_per_atom": 0, "magnetic_order": "antiferromagnetic"}, "notes_on_the_results": {"notes": ["No conductivity was calculated, since the Boltzmann equation needs every phonon to be real.", "There are imaginary modes at 3 of the 8 wavevectors that were calculated. The lowest calculated mode is 55i cm⁻¹ at Γ. It has 95% of its kinetic energy on O. O moves furthest. So the crystal would distort at 0 K, unless zero-point motion prevents it. Heat can make such a structure stable, which harmonic phonons can't show."]}, "run_times": {"this_property": ["Our DFT code, r²SCAN+U single point, 286 runs (spin-polarised): from 57 s (40 atoms, 72 k-points) to 11 min (80 atoms, 36 k-points) on 16 vCPUs, summing to 14 h.", "Our DFT code, PBEsol+U single point, 2 runs (40 atoms, spin-polarised): 20 s (16 k-points) and 50 s (84 k-points) on 16 vCPUs (AMD EPYC).", "Our DFT code, PBEsol+U single point (40 atoms, 16 k-points, spin-polarised): 33 s on 4 vCPUs (Intel Xeon 6975P-C).", "Our DFT code, PBEsol+U search for the lowest filling of the orbitals (40 atoms, 8 k-points, spin-polarised, light settings): 2.1 min on 4 vCPUs (AMD EPYC 7R43).", "Our DFT code, PBEsol+U relaxation (40 atoms, 16 k-points, spin-polarised, 15 steps): 2.9 min on 4 vCPUs (Intel Xeon 6975P-C).", "Our DFT code, PBEsol+U single point with band energies, 2 runs (40 atoms, 84 k-points, spin-polarised): 41 s (bands at 15 k-points) and 62 s (bands at 93 k-points) on 16 vCPUs.", "Our DFT code, PBEsol+U single point with band energies, 2 runs (40 atoms, 84 k-points, spin-polarised): 1.7 min (bands at 30 k-points) and 2.5 min (bands at 32 k-points) on 4 vCPUs.", "Our DFT code, PBEsol+U DFPT permittivity and Born charges with their ground state (40 atoms, 54 k-points, further k-points of its own for the field's response, spin-polarised): 4.2 min on 16 vCPUs (AMD EPYC 9R45).", "phonopy, phonon spectrum and thermal properties from given force constants (20 atoms): 11 s on 4 vCPUs (AMD EPYC).", "phonopy, phonon density of states from given force constants (20 atoms): 5 s on 4 vCPUs (AMD EPYC).", "Together these used 224 vCPU-hours."]}}